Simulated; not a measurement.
{"step": "Ti(NH3)I3* → Ti(NH3)I2* + I*", "face": "TiN(100)", "about": "Part of a network of reactions for the thermal atomic layer deposition of TiN on itself. The slab was cut from the crystal at rev-vdW-DF2's lattice (a = 4.230 Å), and is 6.4 Å thick, with its lowest 50% of atoms held and N and Ti outermost. In rev-vdW-DF2 it had the lowest surface energy of 6 endings with the film's own formula, of 6 low-index faces that aren't polar, each in its smallest cell. In rev-vdW-DF2's tests of this slab with Cl, CO and an adatom, a finer k-mesh than the energies' moved an energy of adsorption by up to 0.03 eV (1.4%), a wider cell (where the site was the same) by 0.010 eV (0.5%), and more held layers by 0.12 eV (6.2%), where the percentages are of those energies' mean size. Its low work function can bring the program's warning of density in the vacuum, but 7.5 Å more vacuum moved the energies of NH₃, NH₂ and Br by under 0.001 eV (0.1% of their binding). Vibrations are taken on a rigid slab, so by the reduced mass the stretch of a bond to one of its N, other than H's, can be a quarter or more too low.", "method": "Plane-wave PAW DFT in our DFT code. rev-vdW-DF2 made the structures and vibrations, from starts that learned potentials proposed, and r²SCAN+rVV10, optB88-vdW and RPBE are single points on those structures. optB88-vdW is close kin to rev-vdW-DF2, so their agreement shows little, and RPBE has no dispersion, so it binds large fragments too weakly. A star marks what is adsorbed. Each fragment is alone in its cell on a clean face, where a film that grows is crowded and rough. Energies are electronic, with no zero-point energy unless they say so. The slab is Ti48N48, with its lowest 48 atoms held, in a cell of 1.07 nm² by 25 Å, with a dipole correction. Its k-mesh is 2×2 shifted for structures and 3×3 for energies, which are extrapolated from a Gaussian smearing of 0.2 eV. Each energy had a search for lower electronic states. rev-vdW-DF2's also tested for a magnet, and the other methods have spin only where it found one. Wavenumbers are with the slab held still, so by the reduced mass the stretch of a bond to one of its atoms is too low, by up to about half where that atom is much the lighter. Reactants and products are each at their lowest found, and apart, from runs that aren't among those timed here. Atoms count as bonded within 1.22 times the sum of their covalent radii plus 0.1 Å, and hollows of different stacking aren't told apart.", "search": "The learned potential PET-MAD began 18 scans and 40 guesses with the bonds half made, and refined the lowest, which it also tried at 24 other places. Another learned potential climbed from 32 copies of the lowest tops. DFT tried 4 of the lowest paths, and a lower one may exist. Moves between sites and conformers are taken to be faster than the step. One calculator jumped between all these structures, which is the likely cause of any warning on its trajectory's energy.", "known_errors": ["Against 15 barriers of small molecules on Ru, Rh, Ir and NiAl, derived from measurements (three are those of functionals that match molecular beams, one of them RPBE), the mean absolute error was 0.41 eV (46% of the mean size) in rev-vdW-DF2, 0.50 (55%) in r²SCAN+rVV10, 0.35 (39%) in optB88-vdW and 0.16 (18%) in RPBE. On average rev-vdW-DF2 put the 7 from the gas 0.56 eV (77%) too low, the 5 splittings on the surface 0.29 eV (31%) too low and the 3 recombinations 0.28 eV (22%) too high. In rev-vdW-DF2, 29 differences between them of over 0.2 eV (0.87 on average) were 58% off, and 86% had the right sign. So rev-vdW-DF2 missed our pass mark (0.2 eV and 25%, with differences under 50% off and 85% right in sign). RPBE met it. Trends between faces are barely tested. No measured case had a halogen, a precursor or a large ligand, or was on Mo or a silicide.", "In all 26 whole reactions that were checked against tabulated enthalpies (of metal halides, carbonyls and RuO₄), all four methods put the way from the gaseous precursor to the film too far uphill, by a mean 1.6 to 1.9 eV a molecule (47% to 57% of the mean size). Their spread doesn't show this error, and how it's shared among the steps is unknown.", "A random 162 steps were searched again on PET-MAD alone, about three times as hard and from another seed. In rev-vdW-DF2 its top was over 0.1 eV lower (about 14% of a typical barrier) in 24, and that much higher in 11. Only 10 of the lower ones were converged saddles that lead to the products, and those were at most 0.5 eV lower.", "As a test of the program alone, VASP made r²SCAN+rVV10 single points on the same structures for 1099 steps of smaller fragments without spin. Its barriers differed from our DFT code's by a mean 0.004 eV (0.6% of their mean size), and by at most 0.03."], "outcome": "The top is a saddle that was converged on DFT's forces, with a negative curvature along its mode. DFT relaxations from its two sides gave the structures before and after it. Those could stop at 0.05 eV/Å, so either may be a shelf and no true minimum.", "top_above_the_reactants_eV": {"rev-vdW-DF2": 0.6, "r²SCAN+rVV10": 0.63, "optB88-vdW": 0.55, "RPBE": 0.41, "range": "0.22 eV, 40% of their mean size (0.08 eV without RPBE)"}, "reaction_energy_eV": {"rev-vdW-DF2": 0.62, "r²SCAN+rVV10": 0.63, "optB88-vdW": 0.58, "RPBE": 0.21, "range": "0.42 eV, 82% of their mean size (0.05 eV without RPBE)", "signs": "agree"}, "rates": {"about": "By transition-state theory, at kT/h over the highest in free energy of the top and the two sides, with no tunnelling, diffusion or count of equivalent paths. Where two fragments meet, a constant is per site, and is to be multiplied by both coverages. The adsorbate's atoms vibrate harmonically on a rigid slab, with imaginary modes and those under 50 cm⁻¹ raised to that, which understates the entropy of what is loosely bound.", "°C": [200, 300, 400], "forward": {"rev-vdW-DF2_zero_point_change_to_the_top_eV": -0.01, "rev-vdW-DF2_prefactor_over_the_top_at_300_°C_per_s": "1.5e+13", "log10_rate_constant_per_s": {"rev-vdW-DF2": [6.8, 8.0, 8.8], "r²SCAN+rVV10": [6.5, 7.7, 8.5], "optB88-vdW": [7.3, 8.4, 9.1], "RPBE": [8.8, 9.6, 10.2], "range": [2.3, 1.9, 1.7], "range_without_RPBE": [0.8, 0.7, 0.6]}}, "backward": {"rev-vdW-DF2_zero_point_change_to_the_top_eV": 0.0, "rev-vdW-DF2_prefactor_over_the_top_at_300_°C_per_s": "1.3e+12", "log10_rate_constant_per_s": {"rev-vdW-DF2": [12.4, 12.3, 12.3], "r²SCAN+rVV10": [12.1, 12.1, 12.1], "optB88-vdW": [12.4, 12.3, 12.3], "RPBE": [10.0, 10.3, 10.6], "range": [2.4, 2.0, 1.7], "range_without_RPBE": [0.3, 0.2, 0.2]}}}, "in_rev-vdW-DF2": {"apart": {"Ti(NH3)I3*": "Ti to 1 N and 4 Ti; I to 1 Ti (×3); N to 1 Ti", "Ti(NH3)I2*": "Ti to 1 N and 4 Ti; I to 1 Ti (×2)", "I*": "I to 1 Ti"}, "along_the_path": {"before": {"eV_against_the_top_on_the_structures_mesh": -0.58, "parting_Ti1–I2_Å": 2.77, "bonded": "Ti to 1 N and 4 Ti; I to 1 Ti (×3)"}, "top": {"eV_against_the_top_on_the_structures_mesh": 0.0, "parting_Ti1–I2_Å": 4.07, "bonded": "Ti to 1 N and 4 Ti; I to 2 Ti; I to 1 Ti (×2)"}, "after": {"eV_against_the_top_on_the_structures_mesh": -0.17, "parting_Ti1–I2_Å": 5.46, "bonded": "Ti to 1 N and 4 Ti; I to 1 Ti (×3)"}}, "at_the_top": {"bonds_to_the_slab_Å": {"Ti1–N(s)": [1.96], "Ti1–Ti(s)": [2.79, 3.03, 3.07, 3.34], "I2–Ti(s)": [3.06, 3.2], "I3–Ti(s)": [3.0], "I4–Ti(s)": [3.0]}, "own_bonds_Å": {"Ti1–I3": 2.72, "Ti1–I4": 2.71, "Ti1–N5": 2.25, "N5–H6": 1.03, "N5–H7": 1.03, "N5–H8": 1.03}, "bader_charge_e": -0.36, "bader_charges_e": {"Ti1": 1.38, "I2": -0.62, "I3": -0.58, "I4": -0.57, "N5": -1.09, "H6": 0.38, "H7": 0.37, "H8": 0.38}, "work_function_eV": {"clean": 3.17, "with_it": 3.89}, "d_band_centre_of_the_bonded_atoms_when_clean_eV": 0.79, "moment_of_the_cell_μB": 0.89, "largest_move_of_a_slab_atom_Å": 0.15, "wavenumbers_cm-1": "24i 30 37 42 56 64 76 86 89 91 118 128 134 263 267 353 531 551 1208 1581 1585 3304 3398 3422", "structure_Å": "Ti1 0.00 0.00 2.02; I2 4.01 -0.19 2.70; I3 0.12 2.56 2.93; I4 0.66 -2.47 2.90; N5 -1.94 -0.17 3.15; H6 -2.62 0.57 2.91; H7 -1.76 -0.07 4.16; H8 -2.42 -1.07 3.03; Ti(s) 0.82 -2.04 -0.06; Ti(s) -0.01 2.27 -0.05; Ti(s) 2.56 0.54 -0.05; Ti(s) -1.77 -0.31 -0.12; N(s) 0.38 0.11 0.10; Ti(s) 4.94 -1.12 -0.05"}}, "run_times": ["a search for a fragment's poses with the learned potential PET-MAD (104 atoms): 959 s on 16 vCPUs (Intel Xeon).", "a search for a step's saddles with the learned potential PET-MAD (104 atoms): 710 s on 16 vCPUs (AMD EPYC).", "rev-vdW-DF2 search for a saddle and its ends in our DFT code, with the learned potential PET-MAD choosing the steps, 2 runs (104 atoms): 919 to 2,751 s each on 16 vCPUs (AMD EPYC).", "rev-vdW-DF2 relaxation of a slab in our DFT code (96 atoms): 72 s on 16 vCPUs (Intel Xeon).", "rev-vdW-DF2 single point on a slab in our DFT code, with a search for lower electronic states, 2 runs (96 atoms): 53 to 339 s each on 16 vCPUs (AMD EPYC, Intel Xeon).", "r²SCAN+rVV10 single point on a slab in our DFT code, with a search for lower electronic states (96 atoms): 141 s on 16 vCPUs (AMD EPYC).", "optB88-vdW single point on a slab in our DFT code, with a search for lower electronic states (96 atoms): 53 s on 16 vCPUs (AMD EPYC).", "RPBE single point on a slab in our DFT code, with a search for lower electronic states (96 atoms): 125 s on 16 vCPUs (Intel Xeon).", "searches for saddles and their ends with a learned potential, and not DFT (104 atoms): 28 s on one shared H100.", "rev-vdW-DF2 single point on a slab in our DFT code, with a search for lower electronic states (104 atoms): 331 s on 32 vCPUs (AMD EPYC).", "r²SCAN+rVV10 single point on a slab in our DFT code, with a search for lower electronic states (104 atoms): 498 s on 32 vCPUs (AMD EPYC).", "optB88-vdW single point on a slab in our DFT code, with a search for lower electronic states (104 atoms): 177 s on 32 vCPUs (AMD EPYC).", "RPBE single point on a slab in our DFT code, with a search for lower electronic states (104 atoms): 178 s on 32 vCPUs (Intel Xeon).", "rev-vdW-DF2 force constants of an adsorbate by finite differences in our DFT code, 2 runs (104 atoms): 657 to 950 s each on 16 vCPUs (AMD EPYC, Intel Xeon)."]}